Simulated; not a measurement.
{"formula": "BaAu12Al6", "space_group": "R-3m", "property": "electric field gradients and quadrupole couplings", "method": {"name": "r²SCAN", "program": "dft", "known_error": "These runs use's own PAW data, which differ from the ground state's."}, "notes": ["The gradients are for atoms at rest. Vzz is the tensor's principal value of largest size. A coupling is the size of eQVzz/h, for the isotope's tabulated quadrupole moment Q (Stone, IAEA, INDC(NDS)-0833, 2021). A site's number counts its element's sites in the structure's order.", "Spin–orbit coupling is left out, which can move the gradients at and beside Au. In our tests it moved some heavy elements' by next to nothing, and Bi's in Bi₂Se₃ by over half."], "caution": "Some of these results are doubtful; see the notes after them.", "values": {"sites": {"Ba": {"Vzz_1e21_V_per_m2": -7.62, "asymmetry": 0.0, "isotope": "137Ba", "quadrupole_coupling_size_MHz": 43.5, "highest_NQR_line_MHz": 21.7}, "Au1": {"Vzz_1e21_V_per_m2": 7.69, "asymmetry": 0.58, "Vzz_axis": "at 64° to its shortest bond (to Al)", "isotope": "197Au", "quadrupole_coupling_size_MHz": 102, "highest_NQR_line_MHz": 53.6}, "Au2": {"Vzz_1e21_V_per_m2": 15.6, "asymmetry": 0.27, "Vzz_axis": "at 78° to its shortest bond (to Al)", "isotope": "197Au", "quadrupole_coupling_size_MHz": 206, "highest_NQR_line_MHz": 104}, "Al": {"Vzz_1e21_V_per_m2": 1.08, "asymmetry": 0.58, "isotope": "27Al", "quadrupole_coupling_size_MHz": 3.83, "highest_NQR_line_MHz": 1.09}}}, "structure": {"cell": {"a": 11.791, "c": 8.988}, "sites": [["Ba", "3a", 0, 0, 0], ["Au", "18g", 0.3812, 0, 0.5], ["Au", "18h", 0.0868, 0.9132, 0.3099], ["Al", "18h", 0.1379, 0.8621, 0.587]], "relaxed_in": "r²SCAN", "starting_structure": "a calculated one from the Alexandria database"}, "ground_state": {"method": "r²SCAN", "program": "dft", "energy_above_hull_meV_per_atom": 79, "magnetic_order": "none"}, "notes_on_the_results": {"notes": ["At Au1, a coarser mesh of k-points changes the gradient by 5%.", "By Löwdin's projections in the DFT code, Au1's d orbitals hold 9.64 electrons, and dxy + dx²−y² − (dxz + dyz)/2 − dz² is −0.01, with z along the axis of Vzz; Au2's d orbitals hold 9.67 electrons, and dxy + dx²−y² − (dxz + dyz)/2 − dz² is −0.02, with z along the axis of Vzz. These counts move charge from anions to cations, so they compare only between sites with like neighbours, and to about 0.03 electron. A positive imbalance makes Vzz more positive, but uneven p orbitals, which aren't counted, often outweigh it.", "The gradient at Au1 and Au2 is less sure than the known error says. Those of linear gold(I) were 11 to 38% too small, and those of square-planar gold(III) up to 1.9 mm/s off, most of all where the measured one is near zero.", "At Ba and Al, a coarser mesh of k-points may change the gradient by up to a quarter, or by 0.04 × 10²¹ V/m² where it is small."]}, "run_times": {"this_property": ["r²SCAN single point with electric field gradients (19 atoms, 9×9×9 k-mesh): 1.8 min on 4 vCPUs (Intel Xeon).", "r²SCAN single point with electric field gradients on a coarser k-mesh as a check (19 atoms, 7×7×7 k-mesh): 91 s on 4 vCPUs (Intel Xeon).", "r²SCAN single point (19 atoms, 7×7×7 k-mesh): 40 s on 16 vCPUs (Intel Xeon).", "Together these used 24 vCPU-minutes."]}}